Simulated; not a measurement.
{"formula": "CsCl", "space_group": "Pm-3m", "property": "relaxed structure and ground state", "method": {"name": "vdW-DF2", "program": "VASP 6.6.1", "in_general": "The crystal is relaxed with density functional theory in VASP, a plane-wave PAW code, using vdW-DF2, a nonlocal van der Waals functional, with spin. DFT starts from a learned potential's guess (PET-MAD or PET-OMat) where that lies near the starting structure, and from the starting structure too where the guess goes far. A few collinear magnetic orders are tried wherever a moment survives, and the relaxation keeps the starting symmetry unless such an order lowers it. All this is at 0 K, for perfectly ordered crystals, without zero-point energy, spin–orbit coupling or a Hubbard U. VASP gives the energies, forces and stresses, and our own optimiser moves the atoms and the cell, with the stress corrected for the finite cutoff."}, "structure": {"cell": {"a": 4.214}, "sites": [["Cs", "1a", 0, 0, 0], ["Cl", "1b", 0.5, 0.5, 0.5]], "relaxed_in": "vdW-DF2", "starting_structure": "a measured one from the Crystallography Open Database", "before_relaxation": {"space_group": "Pm-3m", "cell": {"a": 4.115}, "sites": [["Cs", "1a", 0, 0, 0], ["Cl", "1b", 0.5, 0.5, 0.5]]}}, "values": {"volume_Å3_per_atom": 37.42, "density_g_per_cm3": 3.74, "formation_energy_eV_per_atom": -2.254, "band_gap_eV": 4.84, "least_direct_gap_eV": 4.84, "magnetic_order": "none"}, "measured": ["Measured at an unlisted temperature: a = 4.123 Å (Wyckoff, Crystal Structures, volume 1, 1963; COD 9008789). The relaxed volume is 6.8% larger.", "The calculation began from the structure of COD 9009743 (the Crystallography Open Database).", "That cell is probably in kX units, and so 0.2% too short, which makes its volume 0.6% too small."], "notes_on_the_results": {"notes": ["Relaxed CsCl: space group Pm-3m, 2 atoms in the primitive cell, 37.42 Å³ per atom, 3.74 g/cm³", "Neighbours: Cs has 8 Cl at 3.65 Å [CsCl₈ cube]. Cl has 8 Cs at 3.65 Å.", "Formation energy: −2.254 eV per atom, from bcc Cs (space group Im-3m) and Cl₂ molecules.", "Magnetism: no moments survive from a start with parallel spins.", "Band gap (vdW-DF2): 4.84 eV, direct, at Γ."]}, "run_times": {"this_calculation": ["VASP, vdW-DF2 single point (2 atoms, 54 k-points, spin-polarised, light settings): 15 s on 16 vCPUs (AMD EPYC).", "The learned potential PET-OMat, finite-difference Hessian to precondition DFT's relaxation, 2 runs (2 atoms): 8 to 10 s each on 4 vCPUs (AMD EPYC).", "VASP, vdW-DF2 relaxation, 2 runs (2 atoms, 3 steps): 20 s (54 k-points) and 29 s (256 k-points) on 16 vCPUs (AMD EPYC).", "VASP, vdW-DF2 single point with band energies (2 atoms, 128 k-points, bands at 50 k-points): 19 s on 16 vCPUs (AMD EPYC).", "Together these used 23 vCPU-minutes."]}}